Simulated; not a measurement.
{"material": "Ibam Ti₆Ge₅(010) on P6₃/mmc Ti₂InN(0001)", "family": "joints between two conductors", "design": {"substrate": "Ti2InN", "film": "Ti6Ge5", "fit": 1}, "method": "One abrupt interface between two stoichiometric slabs in vacuum, at 0 K, with the film strained to the substrate. Indices are on the axes of each space group's standard setting. Each crystal was relaxed beforehand in r²SCAN+rVV10 in VASP. The learned potential PET-MAD ranked its faces and endings, and with D3 chose the arrangement, and but for magnetic metals and some other magnets set the film's thinning and inner displacements and each slab's far face, which DFT holds as they are. r²SCAN+rVV10 in our DFT code (PAW, 480 eV, dipole correction) relaxed up to 6 Å on each side of the interface, and the same atoms of each slab alone, for up to three pairs of endings. The values are those of the pair with the highest work of separation less the cost of its two cuts, which is the potential's less what the bare slabs gain in DFT.", "check_against_measurements": {"summary": "The works were compared with published values for 30 pairs. The 6 pairs of solid elements, whose values rest on estimated surface energies, were 0.27 J/m² off (root mean square), but the 24 of a metal on a carbide, nitride or boride, mostly measured as liquid drops and then raised by 28% (the median by which the solid metals' calculated surface energies exceed their liquids' measured surface tensions), were 1.3 J/m² too high on average, and their differences hardly beat predicting none (1.15 against 1.26 J/m²). The work functions of 41 faces, nearly all of elements, were 0.31 eV off, and 0.11 eV too low on average. Works between other compounds, and the distance, are unchecked. About a fifth of the library was added after this comparison: most of its magnets, ordered alloys and semimetals, every crystal of over 24 atoms, and those with Pr, Nd or a noble gas.", "properties": {"work of separation": {"bar": "missed, with an error in a change of 1.18 J/m², against a bar of 0.45 and 1.44 for predicting no change", "least_change_taken_as_resolved": "1.45 J/m²"}, "contact potential": {"bar": "missed, with an error in a change of 0.41 eV, against a bar of 0.30 and 0.82 for predicting no change", "least_change_taken_as_resolved": "0.45 eV"}}}, "warnings": ["Nothing tests how far the two crystals would react in time, or whether this interface could be grown. Other faces, endings or oxygen contents can give very different values."], "substrate": {"formula": "Ti2InN", "space_group": "P6_3/mmc", "lattice_lengths_A": [3.065, 3.065, 13.999], "face": "(0001)", "cells_in_the_ending": 1, "outer_planes_before_relaxing": "Ti, N at 1.1 Å, Ti at 2.2 Å", "on_the_relaxed_bare_face": "each element's outermost atom lies at a depth of 0.0 Å for Ti, 1.1 Å for N and 4.6 Å for In", "bare_work_function_eV": 4.87}, "film": {"formula": "Ti6Ge5", "space_group": "Ibam", "lattice_lengths_A": [7.916, 16.842, 5.202], "face": "(010)", "cells_in_the_ending": 1, "outer_planes_before_relaxing": "Ge₂, Ti₂Ge₂ at 1.1 Å, Ti₂ at 2.4 Å", "on_the_relaxed_bare_face": "each element's outermost atom lies at a depth of 0.0 Å for Ge and 0.6 Å for Ti", "note": "The lattice lengths are the unstrained crystal's, and the bare levels the strained film's.", "bare_work_function_eV": 4.86}, "fit": "2 cells of Ti₆Ge₅(010) on 10 of Ti₂InN(0001), with [001] along [1-100], in 81.4 Å² and 168 atoms; the film is strained by +2.1% and −3.2% in the plane and +0.7% along its normal", "values": {"work_of_separation_J_per_m2": 4.0, "shortest_distance_across_A": 2.53, "contact_potential_eV": -0.01}, "standard_errors": {"work_of_separation_J_per_m2": 0.02, "contact_potential_eV": 0.43, "shortest_distance_across_A": 0.05}, "definitions": {"work_of_separation_J_per_m2": "The energy to part the interface into two relaxed slabs, with the film still strained.", "shortest_distance_across_A": "The shortest distance between an atom of the substrate and one of the film.", "contact_potential_eV": "The film's work function less the substrate's, on the bare faces that join.", "standard_errors": "Rough allowances for tied endings, a field in a slab, charge in r²SCAN's bands or a semimetal's gap on the k-mesh. They aren't statistical, and leave out the method's own error."}, "search": ["the learned potential PET-MAD, with D3's dispersion, relaxed 32 placings of 4 pairs of endings, and has a work of separation of 4.52 J/m² for this one", "Ti₂InN ends, before relaxing and in one cell of its face, in Ti, N at 1.1 Å, Ti at 2.2 Å", "Ti₆Ge₅ ends, before relaxing and in one cell of its face, in Ge₂, Ti₂Ge₂ at 1.1 Å, Ti₂ at 2.4 Å"], "other_endings": ["in the same DFT with Ti₆Ge₅ ending in Ti₂Ge₂, Ti₂ at 1.3 Å, Ti₂ at 2.2 Å, Ge₂ at 2.5 Å, which ranks 0.03 J/m² behind: contact potential −0.86 eV and work of separation 3.95 J/m², with a bare work function of 4.01 eV for Ti₆Ge₅ and Ge–Ti nearest across (its joined cell's furthest atom, of Ge, moved 0.38 Å)", "another pair of endings ties with the first, in this ranking or in the potential's alone, so its values could have come first"], "bonding": "shortest distance across 2.53 Å (Ge–Ti, the film's atom first); contacts within 1.17 times their covalent radii and 0.7 Å of both atoms' shortest: Ge–Ti 22.1 per nm² at 2.53–2.89 Å, Ti–Ti 9.8 per nm² at 2.81–3.33 Å", "structure": {"cell_A": [[0.0, 5.309, 0.0], [-15.325, 0.0, 0.0], [0.0, 0.0, 43.2]], "symbols": "In Ti N Ti In Ti N Ti In Ti N Ti In Ti N Ti In Ti N Ti In Ti N Ti In Ti N Ti In Ti N Ti In Ti N Ti In Ti N Ti In Ti N Ti In Ti N Ti In Ti N Ti In Ti N Ti In Ti N Ti In Ti N Ti In Ti N Ti In Ti N Ti In Ti N Ti In Ti N Ti Ti Ti Ge Ge Ti Ti Ti Ti Ge Ge Ge Ge Ti Ti Ti Ti Ge Ge Ti Ti Ge Ge Ti Ti Ge Ge Ti Ti Ti Ti Ge Ge Ge Ge Ti Ti Ti Ti Ge Ge Ti Ti Ge Ge Ti Ti Ge Ge Ti Ti Ti Ti Ge Ge Ge Ge Ti Ti Ti Ti Ge Ge Ti Ti Ge Ge Ti Ti Ge Ge Ti Ti Ti Ti Ge Ge Ge Ge Ti Ti Ti Ti Ge Ge Ti Ti Ge Ge", "substrate_atoms": 80, "positions_from_the_learned_potential_A": [[-12.27, 1.76, 7.06], [-10.73, 0.88, 9.52], [-12.26, 5.31, 10.63], [-12.26, 1.77, 11.73], [-10.73, 0.88, 14.09], [-12.25, 1.79, 16.47], [-12.26, 0.03, 17.59], [-10.74, 0.91, 18.75], [-13.8, 4.41, 7.06], [-12.26, 3.53, 9.52], [-13.8, 2.65, 10.63], [-13.8, 4.42, 11.73], [-12.26, 3.54, 14.09], [-13.77, 4.44, 16.45], [-13.79, 2.7, 17.53], [-12.25, 3.57, 18.75], [-9.2, 1.76, 7.06], [-7.67, 0.88, 9.52], [-9.2, 5.31, 10.63], [-9.2, 1.77, 11.73], [-7.66, 0.88, 14.09], [-9.22, 1.79, 16.45], [-9.2, 0.05, 17.53], [-7.57, 0.92, 18.5], [-10.74, 4.41, 7.06], [-9.2, 3.53, 9.52], [-10.73, 2.65, 10.63], [-10.73, 4.42, 11.73], [-9.19, 3.54, 14.09], [-10.74, 4.45, 16.47], [-10.73, 2.68, 17.59], [-9.14, 3.6, 18.62], [-6.14, 1.76, 7.06], [-4.6, 0.88, 9.52], [-6.13, 5.31, 10.63], [-6.13, 1.77, 11.73], [-4.6, 0.88, 14.09], [-6.09, 1.77, 16.42], [-6.09, 5.27, 17.5], [-4.57, 0.83, 18.65], [-7.67, 4.41, 7.06], [-6.13, 3.53, 9.52], [-7.67, 2.65, 10.63], [-7.67, 4.42, 11.73], [-6.13, 3.54, 14.09], [-7.65, 4.43, 16.42], [-7.63, 2.69, 17.46], [-6.13, 3.53, 18.79], [-3.07, 1.76, 7.06], [-1.54, 0.88, 9.52], [-3.07, 5.31, 10.63], [-3.07, 1.77, 11.73], [-1.53, 0.88, 14.09], [-3.07, 1.72, 16.45], [-3.05, 5.26, 17.57], [-1.53, 0.87, 18.78], [-4.61, 4.41, 7.06], [-3.07, 3.53, 9.52], [-4.6, 2.65, 10.63], [-4.6, 4.42, 11.73], [-3.06, 3.54, 14.09], [-4.59, 4.37, 16.44], [-4.61, 2.61, 17.57], [-3.09, 3.48, 18.65], [-0.01, 1.76, 7.06], [-13.8, 0.88, 9.52], [-0.0, 5.31, 10.63], [-0.0, 1.77, 11.73], [-13.79, 0.88, 14.09], [-0.02, 1.77, 16.42], [-0.04, 0.03, 17.46], [-13.86, 0.94, 18.62], [-1.54, 4.41, 7.06], [-0.0, 3.53, 9.52], [-1.54, 2.65, 10.63], [-1.54, 4.42, 11.73], [-0.0, 3.54, 14.09], [-1.57, 4.42, 16.42], [-1.58, 2.61, 17.5], [-0.1, 3.57, 18.5], [-2.4, 1.03, 36.0], [-5.29, 3.69, 36.01], [-4.95, 1.04, 36.14], [-2.73, 3.68, 36.13], [-0.94, 3.68, 34.38], [-6.73, 1.02, 34.37], [-3.84, 2.35, 33.93], [-3.84, 5.01, 33.94], [-6.14, 3.68, 33.58], [-1.53, 1.03, 33.58], [-5.32, 1.02, 32.16], [-2.35, 3.69, 32.17], [-0.01, 2.35, 31.85], [-0.01, 5.01, 31.85], [-2.99, 1.06, 31.02], [-4.68, 3.65, 31.02], [-6.91, 3.69, 29.78], [-0.76, 1.02, 29.77], [-1.86, 3.68, 29.71], [-5.81, 1.02, 29.71], [-3.83, 5.01, 28.63], [-3.83, 2.35, 28.61], [-5.81, 3.68, 27.54], [-1.86, 1.02, 27.53], [-0.77, 3.67, 27.47], [-6.91, 1.03, 27.47], [-4.67, 0.99, 26.22], [-2.99, 3.72, 26.22], [-0.03, 5.0, 25.41], [-0.03, 2.35, 25.4], [-2.36, 1.04, 25.01], [-5.31, 3.69, 25.02], [-1.62, 3.69, 23.74], [-6.05, 1.03, 23.74], [-3.83, 5.04, 23.19], [-3.85, 2.39, 23.18], [-6.68, 3.66, 22.67], [-0.99, 1.0, 22.68], [-3.09, 1.15, 20.93], [-4.58, 3.81, 20.93], [-5.77, 1.08, 21.17], [-1.9, 3.73, 21.18], [-7.97, 2.31, 20.62], [-7.85, 4.88, 20.62], [-10.06, 1.03, 36.0], [-12.95, 3.69, 36.01], [-12.62, 1.04, 36.14], [-10.39, 3.68, 36.13], [-8.61, 3.68, 34.38], [-14.4, 1.02, 34.37], [-11.5, 2.35, 33.93], [-11.5, 5.01, 33.94], [-13.81, 3.68, 33.58], [-9.2, 1.03, 33.58], [-12.99, 1.02, 32.16], [-10.01, 3.69, 32.17], [-7.67, 2.35, 31.85], [-7.67, 5.01, 31.85], [-10.66, 1.06, 31.02], [-12.34, 3.65, 31.02], [-14.57, 3.69, 29.78], [-8.43, 1.02, 29.77], [-9.52, 3.68, 29.71], [-13.48, 1.02, 29.71], [-11.5, 5.01, 28.63], [-11.5, 2.35, 28.61], [-13.48, 3.68, 27.54], [-9.52, 1.02, 27.53], [-8.43, 3.67, 27.47], [-14.57, 1.03, 27.47], [-12.33, 0.99, 26.22], [-10.66, 3.72, 26.22], [-7.64, 5.01, 25.4], [-7.64, 2.35, 25.4], [-9.97, 1.02, 25.1], [-13.02, 3.67, 25.1], [-9.19, 3.67, 23.75], [-13.81, 1.0, 23.75], [-11.49, 4.99, 23.44], [-11.5, 2.34, 23.44], [-14.5, 3.64, 22.9], [-8.49, 0.99, 22.9], [-10.46, 1.02, 21.38], [-12.54, 3.65, 21.38], [-12.93, 1.01, 21.26], [-10.07, 3.69, 21.26], [-15.15, 2.22, 20.62], [-15.03, 4.96, 20.62]], "relaxed_positions_A": [[-12.27, 1.76, 7.06], [-10.73, 0.88, 9.52], [-12.26, 5.31, 10.63], [-12.26, 1.77, 11.73], [-10.73, 0.88, 14.09], [-12.25, 1.78, 16.5], [-12.26, 0.01, 17.62], [-10.75, 0.9, 18.79], [-13.8, 4.41, 7.06], [-12.26, 3.53, 9.52], [-13.8, 2.65, 10.63], [-13.8, 4.42, 11.73], [-12.26, 3.54, 14.09], [-13.76, 4.43, 16.47], [-13.79, 2.69, 17.57], [-12.24, 3.55, 18.79], [-9.2, 1.76, 7.06], [-7.67, 0.88, 9.52], [-9.2, 5.31, 10.63], [-9.2, 1.77, 11.73], [-7.66, 0.88, 14.09], [-9.23, 1.78, 16.47], [-9.2, 0.04, 17.57], [-7.57, 0.92, 18.56], [-10.74, 4.41, 7.06], [-9.2, 3.53, 9.52], [-10.73, 2.65, 10.63], [-10.73, 4.42, 11.73], [-9.19, 3.54, 14.09], [-10.74, 4.44, 16.5], [-10.73, 2.66, 17.62], [-9.14, 3.58, 18.66], [-6.14, 1.76, 7.06], [-4.6, 0.88, 9.52], [-6.13, 5.31, 10.63], [-6.13, 1.77, 11.73], [-4.6, 0.88, 14.09], [-6.1, 1.79, 16.44], [-6.09, 5.29, 17.54], [-4.59, 0.86, 18.69], [-7.67, 4.41, 7.06], [-6.13, 3.53, 9.52], [-7.67, 2.65, 10.63], [-7.67, 4.42, 11.73], [-6.13, 3.54, 14.09], [-7.64, 4.42, 16.45], [-7.63, 2.68, 17.49], [-6.13, 3.53, 18.84], [-3.07, 1.76, 7.06], [-1.54, 0.88, 9.52], [-3.07, 5.31, 10.63], [-3.07, 1.77, 11.73], [-1.53, 0.88, 14.09], [-3.06, 1.73, 16.47], [-3.06, 5.28, 17.6], [-1.53, 0.87, 18.84], [-4.61, 4.41, 7.06], [-3.07, 3.53, 9.52], [-4.6, 2.65, 10.63], [-4.6, 4.42, 11.73], [-3.06, 3.54, 14.09], [-4.6, 4.39, 16.47], [-4.61, 2.63, 17.6], [-3.08, 3.51, 18.69], [-0.01, 1.76, 7.06], [-13.8, 0.88, 9.52], [-0.0, 5.31, 10.63], [-0.0, 1.77, 11.73], [-13.79, 0.88, 14.09], [-0.03, 1.77, 16.45], [-0.03, 0.02, 17.49], [-13.85, 0.93, 18.66], [-1.54, 4.41, 7.06], [-0.0, 3.53, 9.52], [-1.54, 2.65, 10.63], [-1.54, 4.42, 11.73], [0.0, 3.54, 14.09], [-1.57, 4.44, 16.44], [-1.57, 2.63, 17.54], [-0.09, 3.57, 18.56], [-2.4, 1.01, 36.11], [-5.28, 3.67, 36.11], [-4.95, 1.02, 36.24], [-2.73, 3.66, 36.24], [-0.94, 3.66, 34.48], [-6.73, 1.0, 34.48], [-3.84, 2.33, 34.04], [-3.84, 4.99, 34.05], [-6.14, 3.66, 33.69], [-1.53, 1.01, 33.69], [-5.32, 1.0, 32.27], [-2.35, 3.67, 32.27], [-0.0, 2.33, 31.96], [-0.01, 4.99, 31.96], [-2.99, 1.05, 31.13], [-4.67, 3.63, 31.12], [-6.91, 3.67, 29.88], [-0.76, 1.0, 29.88], [-1.86, 3.66, 29.82], [-5.81, 1.01, 29.81], [-3.83, 4.99, 28.74], [-3.83, 2.34, 28.72], [-5.81, 3.66, 27.64], [-1.85, 1.0, 27.64], [-0.76, 3.66, 27.57], [-6.9, 1.02, 27.57], [-4.67, 0.97, 26.33], [-2.99, 3.7, 26.33], [-0.04, 4.98, 25.5], [-0.03, 2.34, 25.5], [-2.36, 1.02, 25.1], [-5.31, 3.67, 25.1], [-1.62, 3.66, 23.82], [-6.05, 1.0, 23.82], [-3.82, 5.01, 23.27], [-3.84, 2.35, 23.27], [-6.68, 3.64, 22.74], [-0.99, 0.99, 22.74], [-3.1, 1.09, 21.0], [-4.57, 3.74, 21.0], [-5.77, 1.05, 21.23], [-1.9, 3.71, 21.23], [-7.97, 2.31, 20.7], [-7.84, 4.87, 20.69], [-10.06, 1.01, 36.11], [-12.95, 3.67, 36.11], [-12.62, 1.02, 36.24], [-10.39, 3.66, 36.24], [-8.6, 3.66, 34.48], [-14.39, 1.0, 34.48], [-11.5, 2.33, 34.04], [-11.5, 4.99, 34.05], [-13.8, 3.66, 33.69], [-9.19, 1.01, 33.69], [-12.98, 1.0, 32.27], [-10.01, 3.67, 32.27], [-7.67, 2.33, 31.96], [-7.67, 4.99, 31.96], [-10.66, 1.05, 31.13], [-12.34, 3.63, 31.12], [-14.57, 3.67, 29.88], [-8.43, 1.0, 29.88], [-9.52, 3.66, 29.82], [-13.47, 1.01, 29.81], [-11.5, 4.99, 28.74], [-11.5, 2.34, 28.72], [-13.48, 3.66, 27.64], [-9.52, 1.0, 27.64], [-8.43, 3.66, 27.57], [-14.57, 1.02, 27.57], [-12.33, 0.97, 26.33], [-10.66, 3.7, 26.33], [-7.64, 4.99, 25.5], [-7.63, 2.33, 25.5], [-9.98, 1.02, 25.2], [-13.01, 3.66, 25.2], [-9.17, 3.65, 23.83], [-13.82, 0.99, 23.83], [-11.49, 4.99, 23.52], [-11.5, 2.34, 23.52], [-14.48, 3.63, 22.99], [-8.51, 0.98, 22.99], [-10.44, 1.03, 21.45], [-12.55, 3.68, 21.45], [-12.91, 1.05, 21.32], [-10.08, 3.71, 21.32], [-15.15, 2.22, 20.69], [-15.02, 4.96, 20.7]], "largest_force_eV_per_A": 0.018}, "run_times": ["structure search with the learned potential PET-MAD and D3 (168 atoms): 356 s on 16 vCPUs (AMD EPYC).", "r²SCAN+rVV10 relaxation of a slab in our DFT code, 5 runs (80 to 168 atoms): 83 to 611 s each on 16 vCPUs (AMD EPYC, Intel Xeon).", "r²SCAN+rVV10 single point of a slab in our DFT code, 5 runs (80 to 168 atoms): 36 to 297 s each on 16 vCPUs (AMD EPYC, Intel Xeon)."]}